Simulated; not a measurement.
{"film": "Ru", "face": "Ru(0001)", "precursor": "Ru(C6H6)(tmm)", "co_reactants": ["O2", "CH3OH"], "abbreviations": {"tmm": "trimethylenemethane, C4H6", "C6H6": "benzene, C6H6"}, "about": "A calculated cycle of thermal atomic layer deposition (ALD), in growth on one face of the film itself, so it says nothing of nucleation on another material. Its values are calculated, and use a measurement only where they say so. The precursor and the process may never have been tried, and volatility wasn't calculated. * marks an adsorbed species, (g) a gas and (s) a solid. Formulas show which atoms are joined, and no multiple bonds.", "caveat": "In rev-vdW-DF2's tests of this slab with Cl, CO and an adatom, a finer k-mesh than the energies' moved an energy of adsorption by up to 0.01 eV (0.5%), a wider cell (where the site was the same) by 0.01 eV (0.6%), and more held layers by 0.07 eV (3.3%), where the percentages are of those energies' mean size.", "series": ["Thermal ALD on Ru(0001) with O2 and then CH3OH, in which the metal's precursor changes", "Thermal ALD on Ru(0001) from Ru(C6H6)(tmm), in which the co-reactant changes", "Thermal ALD from Ru(C6H6)(tmm) and O2 and then CH3OH, in which the film or its face changes"], "conditions": "Ru(C6H6)(tmm) at 10 Pa for 2 s, then O2 at 100 Pa for 10 s, then CH3OH at 100 Pa for 10 s, each followed by 5 s in vacuum.", "method": {"slab": "The slab was cut from the crystal at rev-vdW-DF2's lattice (a = 2.711, c = 4.276 Å), and is 6.4 Å thick, with its lowest 50% of atoms held.", "dft": "Plane-wave PAW DFT in our DFT code. Each adsorbed fragment and each step was calculated alone on a slab about 11 to 14 Å wide. Learned potentials proposed poses and paths, and rev-vdW-DF2 gave the structures and the adsorbates' harmonic vibrations. r²SCAN+rVV10, optB88-vdW and RPBE are single points on those. optB88-vdW is close kin to rev-vdW-DF2, so their agreement shows little. RPBE has no dispersion, and can leave a molecule unbound on those structures, which acts as a false barrier to its landing, so its kinetics means little for bulky precursors.", "network": "The steps were listed by rule: the loss of each ligand, the scissions of small fragments, chosen transfers of H and of ligands, and the ways to volatile products. A step outside that list may be faster. A metal complex or silane that any of our cycles doses is taken only in the pose in which it lands, even where a step makes it on the face. Some have a form that is lower by 0.2 to about 2 eV, so such a step can be far too slow. A larger ligand breaks down only by the one or two routes that a rough search with the learned potential PET-MAD found easiest, and takes H in one order. That choice matters: for one Ru precursor, adding other cycles' carbon fragments cut the growth 7 to 600 times, and the precursor's own deposition thousands of times.", "rates": "Harmonic transition-state theory, on the adsorbates' own modes less a saddle's lowest, with those under 50 cm⁻¹ raised to that, and ideal gases with their full entropy. There's no tunnelling, and equivalent paths count once. Diffusion and a molecule's landing in its adsorbed state are assumed to have no barrier. An atom joins or leaves a solid, with no barrier, as a bare adatom. On a flat face a lone one usually lies well above the solid, so the last ligand may leave more easily at a real step or island. A metal atom can also do so with one of the face's O, as at a kink, and in a further run with one halogen. Either can give etching, which may or may not be real. Where DFT's layers of a compound film's own elements, or of Al or Zn, gather into islands, atoms also pass straight between those and the solids, which can speed etching as well as growth, though a step's values are a lone adatom's. Other atoms first have to leave theirs.", "simulation": "Our own mean-field rate equations, with 15 sites a nm² and nothing fitted to measurements, ran from the clean face for up to 100 cycles. Residues can go on building up for thousands, so even a growth that isn't marked as still changing may later fall, or stop. By-products never return, one with a metal, Si or B but no C or H leaves no faster than its vapour pressure in that functional allows (where it isn't also a reactant, and the calculated solids and 100 Pa of O2 can make it up; RPBE's is often many powers of ten above the others', and can give false etching), and the face keeps its structure. In a cycle, residues stay on top and block the face, and a solid that their chemical potentials favour is only noted. The precursor was also run by itself, on the steps that all its cycles on this face share, and once more with its metal's carbides, nitrides, oxides and phosphides free to grow and one atomic layer of the film within reach. Any carbon of its own can also become graphite, with no barrier, in a third such run, and in no other. In those three its own O, and its N except on a nitride, are crowded as its other fragments are. No other solid has a surface of its own, so the model can miss the growth of an oxide that ends a real window. The cycles ended sooner only where they repeated exactly, or were very slow to integrate. Any others are marked as still changing if their deposit varied by over 5% plus 0.005 atoms a nm² in the last 30, unless they swing. A swing's mean can depend on the time steps. Bare foreign adatoms that are under 1e-20 a site name no solid, unless the face also holds islands of them, or bare carbon chains.", "crowding": "A fragment's binding weakens as in DFT's layers of it, or of one with the same two or more atoms other than H, and steeply beyond the densest, which a small cell can make too sharp for a large ligand. Any other, and NH3, is raised by the layer's spreading pressure times its van der Waals footprint, and if it's volatile by at most its binding. Any attraction in DFT's layers is left out, unless single atoms gather into islands. A gas with a calculated vapour pressure counts as volatile above 1e-4 Pa, a sharp switch that can itself start or stop the growth. Only this cycle's own layers lend their curves, so another cycle on this face may crowd the same fragment differently. A molecule that may lie on top of the layer takes almost no room, so one that evaporates slowly can pile up past a layer. A metal complex's saddle is raised as its reactants are, and any other by the mean of its two sides. There are no hydrogen bonds between unlike species, so NH3 and H2O are hindered too much. In 5678 of our rev-vdW-DF2 calculations of a fragment or a saddle in a layer of another, made after this rule was chosen, the mean rise was 0.52 eV, and 0.80 eV by this rule, whose mean error was 0.50 eV (77% of the rises' mean size). 40% of those layers were of O, CO, Cl or F, and 75% on pure metals. A full layer can jam, since a step's products need their whole size in it, which can give a false lack of growth. Growth can be very sensitive to those sizes: making one residue 7% smaller cut one cycle's a hundredfold, and giving fragments that differ only in H their own sizes, in place of one, moved some onsets by over 200 K, in several functionals alike. The model also assumes that H crowds only H, that bare metal atoms crowd only each other, that a co-reactant's own O, N, halogen, Si, B, Al or Zn species crowd only each other (but for O beside a halide or oxide precursor), and that all the rest crowd each other. In DFT's layers those groups do crowd each other. The assumption stands in for a real layer's defects and for reactions on top of it, so the groups' amounts can add up to more than a real face holds. One further run has a single group. Where a layer was calculated in two cells, and its lone fragment binds more strongly in the wider one than in the narrower, that gain is left out, as is any smaller repulsion."}, "checks_against_measurements": ["This model missed our pass mark against published processes (70% of each outcome right, and temperatures within 50 K, better than guessing their median and 75% in order). So did an earlier version, whose cases guided its changes. It ran at its own doses, on flat faces, and is fitted to no case, but wasn't built blind to any. Growth counted, self-limited or not, at any temperature that the paper tried, unless one foreign solid stayed favoured. The figures are rev-vdW-DF2's. Its new cases are too few for a pass. Of 6 processes that grew the metal, it grew it in 3, but all of those are just old cases with one more dose. In 6 that grew an oxide or a nitride, it grew no metal, but nothing else either. For 7 precursors, its temperatures of decomposition were a mean 219 K from the published ones (42% of the absolute temperature; +162 K with its sign), or 120 K (23%; +40 K) if their carbon can become graphite, against 85 K for guessing their median. Many of the published ones are only upper bounds, and one is disputed. On the old cases, which are no test of the changes, it grew the metal in 19 of the 24 that did (RPBE in 4, and rev-vdW-DF2 in 2 if every adsorbate crowds every other), and wrongly in 3 of the 11 that didn't. It was off by 78 K (16%; +58 K) in 18 lowest reported temperatures of growth, against 47 K for guessing, and by 267 K (50%; +255 K) in 8 of decomposition, or 126 K (24%; +37 K) with graphite, against 86 K. Temperatures outside 50 to 650 °C count as those ends, and without graphite 9 of the 15 precursors didn't decompose below 650 °C. Most of the processes that grew the metal burn the ligands of Ru, Rh or Ir, and none confirms the model's growth from a chloride, or of a silicide or an aluminide.", "Against the tabulated enthalpies of 26 whole reactions of 12 precursors (halides, carbonyls and RuO₄), for each molecule of precursor, the mean absolute error was 1.57 eV (47% of the mean size) in rev-vdW-DF2, 1.59 (47%) in r²SCAN+rVV10, 1.94 (57%) in optB88-vdW and 1.76 (52%) in RPBE. Every one was too far uphill in every method, so the methods' spread doesn't show this error. VASP repeated three of them in all but RPBE, and was a further 0.05 to 0.36 eV uphill (2% to 13% of the error). In rev-vdW-DF2, 93 differences between them of over 0.3 eV (5.1 on average) were 15% off, and 95% had the right sign. So rev-vdW-DF2 missed our pass mark (0.5 eV and 15%). For 3 that burn two precursors' ligands, the mean absolute error was 5.53 eV (8.9% of the mean size) in rev-vdW-DF2, 4.46 (7.1%) in r²SCAN+rVV10, 5.67 (9.1%) in optB88-vdW and 4.88 (7.8%) in RPBE. So rev-vdW-DF2 missed our pass mark (the same).", "Against 15 barriers of small molecules on Ru, Rh, Ir and NiAl, derived from measurements (three are those of functionals that match molecular beams, one of them RPBE), the mean absolute error was 0.41 eV (46% of the mean size) in rev-vdW-DF2, 0.50 (55%) in r²SCAN+rVV10, 0.35 (39%) in optB88-vdW and 0.16 (18%) in RPBE. On average rev-vdW-DF2 put the 7 from the gas 0.56 eV (77%) too low, the 5 splittings on the surface 0.29 eV (31%) too low and the 3 recombinations 0.28 eV (22%) too high. In rev-vdW-DF2, 29 differences between them of over 0.2 eV (0.87 on average) were 58% off, and 86% had the right sign. So rev-vdW-DF2 missed our pass mark (0.2 eV and 25%, with differences under 50% off and 85% right in sign). RPBE met it. Trends between faces are barely tested. No measured case had a halogen, a precursor or a large ligand, or was on Mo or a silicide.", "Against 9 binding energies of H, O and small molecules on Ru, Rh and Ir, derived from measurements, the mean absolute error was 0.33 eV (29% of the mean size) in rev-vdW-DF2, 0.49 (43%) in r²SCAN+rVV10, 0.33 (29%) in optB88-vdW and 0.29 (25%) in RPBE. In rev-vdW-DF2, all of them were too strong. RPBE's error is mostly that of NH₃ and two alkanes, which it binds too weakly or not at all. In rev-vdW-DF2, 7 differences between them of over 0.2 eV (0.61 on average) were 25% off, and 100% had the right sign. So rev-vdW-DF2 missed our pass mark (0.2 eV and 25%, with differences under 50% off and 85% right in sign). Trends between faces are barely tested. No measured case had a halogen, a precursor or a large ligand, or was on Mo or a compound."], "this_network": {"fragments": 106, "steps": {"with a saddle": 174, "with no saddle on their lowest proposed path": 3, "with an estimated top": 4}, "layers": 12}, "how_steps_are_given": "Each functional's list is the reaction energy and the barrier (electronic, in eV), and log10 of the rate constant per second at 200, 300 and 400 °C. All are for the bare face, and count from reactants that lie apart, so crowding changes them. A rate is the constant times each reactant's coverage, and a landing's is for one site at its dose's pressure. The bonds and the prefactor are rev-vdW-DF2's, and the prefactor goes with the electronic barrier at 300 °C. The lists of fastest steps rank only scissions, chosen transfers and desorption, and not additions or most other reverse steps, which may be faster.", "cycle": {"simulation": "rev-vdW-DF2's at 275 °C", "outcome": "self-limited growth", "its last cycle's balance for each Ru atom, to two figures, without traces but with side reactions, which an endless supply of gas can make huge": "Ru(C6H6)(tmm)(g) + 23 CH3OH(g) + 5.7 O2(g) → Ru(s) + 0.99 C6H6(g) + 7.3 CO2(g) + 20 CO(g) + 49 H2(g)", "route": "One closed route along that cycle's net flows, for one unit of Ru. Others run beside it, so its net reaction needn't be the balance. On balance this route takes up no CH3OH.", "net": {"reaction": "Ru(C6H6)(tmm)(g) + 4 O2(g) → Ru(s) + C6H6(g) + 4 CO2(g) + 3 H2(g)", "electronic energy, and free energy at 200, 300 and 400 °C with each gas at 1 bar, in eV": {"rev-vdW-DF2": [-17.36, -19.43, -19.77, -20.13], "r²SCAN+rVV10": [-16.93, -19.0, -19.34, -19.69], "optB88-vdW": [-17.52, -19.59, -19.93, -20.29], "RPBE": [-17.21, -19.27, -19.62, -19.97]}, "agreement": "The functionals agree on the sign at 300 °C, where they differ by up to 0.59 eV, or 3% of its mean size.", "by_other_methods": {"about": "Enthalpy at 298 K, partly from measurement. The gases and the solid's free atoms are in each method, in Gaussians, with rev-vdW-DF2's vibrations. The atoms condense by their elements' measured enthalpies of sublimation (CRC Handbook, 2000), and a compound forms from its elements in rev-vdW-DF2. It has no spin–orbit coupling, whose lowering of a heavy atom would put deposition further downhill. No rate or simulation uses it. Against the tabulated enthalpies of 12 reductions of gaseous halides and oxides by H₂, the mean absolute error was 0.46 eV (20% of the mean size) in ωB97M-V, 0.55 (23%) in ωB97M(2) and 0.35 (15%) in CCSD(T). So ωB97M-V missed our pass mark (0.5 eV and 15%). On the 26 reactions by which the slabs' methods were checked, the mean absolute error was 0.72 eV (21% of the mean size) in ωB97M-V, 0.85 (25%) in ωB97M(2) and 0.32 (9.4%) in CCSD(T). On the 3 that burn ligands, the mean absolute error was 1.68 eV (2.7% of the mean size) in ωB97M-V, 1.68 (2.7%) in ωB97M(2) and 0.32 (2.1%) in CCSD(T) (on the 1 that gave a value). No scored case had Rh or Ir.", "enthalpy_at_25_°C_eV": {"CCSD(T)": -18.22, "ωB97M-V": -18.55, "ωB97M(2)": -17.74}}}, "doses": [{"dose": "Ru(C6H6)(tmm)", "sum": "Ru(C6H6)(tmm)(g) → Ru(s) + C6H6(g) + 1/2 CHCCHCC* + 1/2 CCHC* + 9/4 H2(g)", "steps": [{"step": "Ru(C6H6)(tmm)(g) → Ru(C6H6)(tmm)*", "rev-vdW-DF2": [-1.74, 0.0, 3.7, 3.7, 3.6], "r²SCAN+rVV10": [-2.09, 0.0, 3.7, 3.7, 3.6], "optB88-vdW": [-1.64, 0.0, 3.7, 3.7, 3.6], "RPBE": [0.19, 0.19, -2.0, -1.5, -1.1]}, {"step": "Ru(C6H6)(tmm)* → Ru(CH2C(CH)CH2)(C6H6)* + H*", "rev-vdW-DF2": [-2.59, 0.62, 7.4, 8.3, 8.9], "r²SCAN+rVV10": [-2.74, 0.66, 7.0, 7.9, 8.6], "optB88-vdW": [-2.54, 0.66, 7.0, 7.9, 8.6], "RPBE": [-2.11, 0.4, 9.7, 10.2, 10.5], "bonds_at_the_saddle": "C–H 1.51 Å", "log10_prefactor": 13.7}, {"step": "Ru(CH2C(CH)CH2)(C6H6)* → Ru(C6H6)* + CH2C(CH)CH2*", "rev-vdW-DF2": [0.04, 0.33, 9.6, 10.2, 10.6], "r²SCAN+rVV10": [-0.04, 0.32, 9.6, 10.2, 10.6], "optB88-vdW": [0.05, 0.33, 9.6, 10.2, 10.6], "RPBE": [-0.12, 0.29, 10.0, 10.5, 10.9], "bonds_at_the_saddle": "Ru–C 2.75 Å", "log10_prefactor": 13.1}, {"step": "Ru(C6H6)* → Ru* + C6H6*", "note": "Its top is the highest of several saddles.", "rev-vdW-DF2": [-0.42, 0.63, 5.4, 6.4, 7.1], "r²SCAN+rVV10": [-0.5, 0.64, 5.3, 6.4, 7.1], "optB88-vdW": [-0.25, 0.75, 4.1, 5.3, 6.2], "RPBE": [0.34, 1.38, -2.7, -0.2, 1.5], "bonds_at_the_saddle": "Ru–C 2.63 Å", "log10_prefactor": 11.9}, {"step": "C6H6* → C6H6(g)", "rev-vdW-DF2": [2.45, 2.45, -9.6, -5.1, -1.9], "r²SCAN+rVV10": [2.83, 2.83, -13.7, -8.5, -4.8], "optB88-vdW": [2.2, 2.2, -7.0, -2.9, -0.1], "RPBE": [0.64, 0.64, 9.6, 10.8, 11.6], "log10_prefactor": 16.4}, {"step": "CH2C(CH)CH2* → CH2C(C)CH2* + H*", "rev-vdW-DF2": [-0.33, 0.27, 11.1, 11.5, 11.8], "r²SCAN+rVV10": [-0.38, 0.26, 11.2, 11.6, 11.8], "optB88-vdW": [-0.29, 0.3, 10.7, 11.2, 11.5], "RPBE": [-0.29, 0.3, 10.7, 11.2, 11.5], "bonds_at_the_saddle": "C–H 1.59 Å", "log10_prefactor": 13.8}, {"step": "CH2C(C)CH2* → CH2C(C)CH* + H*", "rev-vdW-DF2": [0.1, 0.64, 7.6, 8.6, 9.3], "r²SCAN+rVV10": [0.06, 0.63, 7.7, 8.7, 9.4], "optB88-vdW": [0.21, 0.74, 6.5, 7.7, 8.5], "RPBE": [0.19, 0.72, 6.8, 7.9, 8.7], "bonds_at_the_saddle": "C–H 1.65 Å", "log10_prefactor": 14.2}, {"step": "CH2C(C)CH* → CH2C(C)C* + H*", "rev-vdW-DF2": [0.2, 0.74, 6.7, 7.8, 8.6], "r²SCAN+rVV10": [0.14, 0.72, 6.9, 8.0, 8.8], "optB88-vdW": [0.31, 0.85, 5.5, 6.8, 7.8], "RPBE": [0.33, 0.88, 5.2, 6.6, 7.6], "bonds_at_the_saddle": "C–H 1.65 Å", "log10_prefactor": 14.3}, {"step": "CH2C(C)C* → CH2CC* + C*", "rev-vdW-DF2": [-0.64, 0.5, 8.3, 9.3, 9.9], "r²SCAN+rVV10": [-0.77, 0.55, 7.8, 8.8, 9.5], "optB88-vdW": [-0.68, 0.42, 9.2, 10.0, 10.5], "RPBE": [-0.7, 0.29, 10.6, 11.1, 11.5], "bonds_at_the_saddle": "C–C 1.89 Å", "log10_prefactor": 13.7}, {"step": "CH2CC* → CHCC* + H*", "rev-vdW-DF2": [-0.01, 0.69, 6.7, 7.8, 8.6], "r²SCAN+rVV10": [-0.09, 0.67, 7.0, 8.0, 8.8], "optB88-vdW": [0.07, 0.77, 5.9, 7.1, 8.0], "RPBE": [0.12, 0.8, 5.5, 6.8, 7.8], "bonds_at_the_saddle": "C–H 1.55 Å", "log10_prefactor": 13.9}, {"step": "CHCC* → C2* + CH*", "times": "1/2", "rev-vdW-DF2": [-0.22, 1.0, 2.4, 4.2, 5.4], "r²SCAN+rVV10": [-0.32, 1.02, 2.2, 4.0, 5.3], "optB88-vdW": [-0.2, 1.01, 2.3, 4.1, 5.4], "RPBE": [-0.18, 1.01, 2.3, 4.1, 5.4], "bonds_at_the_saddle": "C–C 2.40 Å", "log10_prefactor": 13.0}, {"step": "CHCC* + C* → CCHCC*", "times": "1/2", "rev-vdW-DF2": [0.09, 1.17, 0.6, 2.7, 4.3], "r²SCAN+rVV10": [0.23, 1.35, -1.3, 1.2, 3.0], "optB88-vdW": [0.09, 1.16, 0.7, 2.8, 4.3], "RPBE": [0.04, 1.15, 0.9, 3.0, 4.5], "bonds_at_the_saddle": "C–C 2.04 Å", "log10_prefactor": 13.0}, {"step": "CCHCC* + CH* → CHCCHCC*", "times": "1/2", "rev-vdW-DF2": [-0.07, 1.15, 0.9, 3.0, 4.5], "r²SCAN+rVV10": [0.01, 1.26, -0.2, 2.1, 3.7], "optB88-vdW": [-0.07, 1.18, 0.6, 2.8, 4.3], "RPBE": [-0.09, 1.15, 0.9, 3.1, 4.6], "bonds_at_the_saddle": "C–C 2.03 Å", "log10_prefactor": 13.2}, {"step": "C2* + H* → CHC*", "times": "1/2", "rev-vdW-DF2": [-0.48, 0.82, 4.7, 6.3, 7.4], "r²SCAN+rVV10": [-0.42, 0.89, 4.1, 5.7, 6.9], "optB88-vdW": [-0.52, 0.83, 4.7, 6.3, 7.3], "RPBE": [-0.55, 0.82, 4.8, 6.3, 7.4], "bonds_at_the_saddle": "C–H 1.60 Å", "log10_prefactor": 13.5}, {"step": "CHC* + C* → CCHC*", "times": "1/2", "rev-vdW-DF2": [0.33, 1.23, 0.0, 2.3, 3.9], "r²SCAN+rVV10": [0.47, 1.34, -1.1, 1.4, 3.1], "optB88-vdW": [0.3, 1.25, -0.1, 2.2, 3.8], "RPBE": [0.27, 1.23, 0.1, 2.3, 3.9], "bonds_at_the_saddle": "C–C 1.90 Å", "log10_prefactor": 13.1}, {"step": "2 H* → H2*, with no saddle by assumption", "times": "9/4", "note": "Many starts of H2* fell apart as they relaxed on the learned potential PET-MAD, so the simulation lets it split and rejoin with no saddle, beside any path that has one. DFT didn't test that.", "reaction_energy_eV": {"r²SCAN+rVV10": 0.77, "optB88-vdW": 0.67, "RPBE": 0.66}}, {"step": "H2* → H2(g)", "times": "9/4", "rev-vdW-DF2": [0.52, 0.52, 9.1, 9.9, 10.5], "r²SCAN+rVV10": [0.69, 0.69, 7.3, 8.5, 9.3], "optB88-vdW": [0.44, 0.44, 9.9, 10.6, 11.1], "RPBE": [0.28, 0.28, 11.6, 12.0, 12.3], "log10_prefactor": 14.5}, {"step": "Ru* → Ru(s)", "reaction_energy_eV": {"rev-vdW-DF2": -1.34, "r²SCAN+rVV10": -1.37, "optB88-vdW": -1.26, "RPBE": -1.24}}]}, {"dose": "O2", "sum": "1/2 CHCCHCC* + 1/2 CCHC* + 4 O2(g) → 4 CO2(g) + 3/4 H2(g)", "steps": [{"step": "CHCCHCC* → CCHCC* + CH*", "times": "1/2", "rev-vdW-DF2": [0.07, 1.22, 0.9, 3.1, 4.7], "r²SCAN+rVV10": [-0.01, 1.25, 0.6, 2.8, 4.4], "optB88-vdW": [0.07, 1.25, 0.6, 2.9, 4.4], "RPBE": [0.09, 1.24, 0.7, 2.9, 4.5], "bonds_at_the_saddle": "C–C 2.03 Å", "log10_prefactor": 13.8}, {"step": "CCHCC* → CHCC* + C*", "times": "1/2", "rev-vdW-DF2": [-0.09, 1.08, 2.1, 4.0, 5.4], "r²SCAN+rVV10": [-0.23, 1.12, 1.7, 3.7, 5.1], "optB88-vdW": [-0.09, 1.08, 2.1, 4.1, 5.4], "RPBE": [-0.04, 1.1, 1.9, 3.8, 5.2], "bonds_at_the_saddle": "C–C 2.04 Å", "log10_prefactor": 13.5}, {"step": "CCHC* → CHC* + C*", "times": "1/2", "rev-vdW-DF2": [-0.33, 0.91, 4.3, 5.9, 7.1], "r²SCAN+rVV10": [-0.47, 0.86, 4.7, 6.3, 7.4], "optB88-vdW": [-0.3, 0.95, 3.9, 5.6, 6.8], "RPBE": [-0.27, 0.96, 3.7, 5.5, 6.7], "bonds_at_the_saddle": "C–C 1.90 Å", "log10_prefactor": 13.9}, {"step": "CHCC* → C2* + CH*", "times": "1/2", "values": "as above"}, {"step": "O2(g) → O2*", "times": "4", "rev-vdW-DF2": [-1.0, 0.0, 5.2, 5.1, 5.1], "r²SCAN+rVV10": [-0.82, 0.0, 5.2, 5.1, 5.1], "optB88-vdW": [-1.02, 0.0, 5.2, 5.1, 5.1], "RPBE": [-0.36, 0.0, 5.2, 5.0, 4.7]}, {"step": "O2* → 2 O*, with no saddle by assumption", "times": "4", "note": "Many starts of O2* fell apart as they relaxed on the learned potential PET-MAD, so the simulation lets it split and rejoin with no saddle, beside any path that has one. DFT didn't test that.", "reaction_energy_eV": {"rev-vdW-DF2": -5.12, "r²SCAN+rVV10": -5.59, "optB88-vdW": -5.11, "RPBE": -4.73}}, {"step": "CHC* + O* → CHCO*", "times": "1/2", "rev-vdW-DF2": [0.84, 2.14, -9.6, -5.6, -2.8], "r²SCAN+rVV10": [0.98, 2.37, -12.0, -7.6, -4.5], "optB88-vdW": [0.85, 2.1, -9.2, -5.3, -2.5], "RPBE": [0.65, 2.05, -8.7, -4.9, -2.2], "bonds_at_the_saddle": "C–O 1.81 Å", "log10_prefactor": 13.2}, {"step": "CHCO* → CO* + CH*", "times": "1/2", "rev-vdW-DF2": [-0.89, 0.36, 10.0, 10.6, 11.1], "r²SCAN+rVV10": [-0.95, 0.43, 9.3, 10.1, 10.6], "optB88-vdW": [-0.99, 0.34, 10.2, 10.8, 11.3], "RPBE": [-1.11, 0.26, 11.1, 11.5, 11.9], "bonds_at_the_saddle": "C–C 1.74 Å", "log10_prefactor": 13.8}, {"step": "C2* + O* → CCO*", "times": "1/2", "rev-vdW-DF2": [0.15, 2.1, -9.1, -5.2, -2.5], "r²SCAN+rVV10": [0.38, 2.34, -11.6, -7.3, -4.2], "optB88-vdW": [0.06, 2.11, -9.2, -5.3, -2.5], "RPBE": [-0.3, 2.02, -8.3, -4.5, -1.9], "bonds_at_the_saddle": "C–O 1.78 Å", "log10_prefactor": 13.3}, {"step": "CCO* → CO* + C*", "times": "1/2", "rev-vdW-DF2": [-0.63, 0.38, 9.0, 9.6, 10.0], "r²SCAN+rVV10": [-0.81, 0.31, 9.7, 10.2, 10.6], "optB88-vdW": [-0.62, 0.43, 8.4, 9.2, 9.7], "RPBE": [-0.59, 0.44, 8.4, 9.1, 9.6], "bonds_at_the_saddle": "C–C 1.76 Å", "log10_prefactor": 13.0}, {"step": "CH* → C* + H*", "times": "3/2", "rev-vdW-DF2": [0.05, 0.84, 5.2, 6.6, 7.6], "r²SCAN+rVV10": [-0.04, 0.82, 5.4, 6.8, 7.8], "optB88-vdW": [0.11, 0.9, 4.6, 6.1, 7.2], "RPBE": [0.12, 0.9, 4.7, 6.2, 7.2], "bonds_at_the_saddle": "C–H 1.62 Å", "log10_prefactor": 14.1}, {"step": "C* + O* → CO*", "times": "3", "rev-vdW-DF2": [0.25, 2.28, -10.4, -6.1, -3.2], "r²SCAN+rVV10": [0.44, 2.51, -12.7, -8.1, -4.8], "optB88-vdW": [0.18, 2.3, -10.6, -6.3, -3.3], "RPBE": [-0.21, 2.21, -9.6, -5.5, -2.6], "bonds_at_the_saddle": "C–O 1.77 Å", "log10_prefactor": 13.9}, {"step": "CO* + O* → CO2*", "times": "4", "rev-vdW-DF2": [1.39, 1.67, -4.9, -1.8, 0.4], "r²SCAN+rVV10": [1.45, 1.85, -6.7, -3.3, -0.9], "optB88-vdW": [1.46, 1.68, -5.0, -1.9, 0.3], "RPBE": [1.5, 1.68, -4.9, -1.8, 0.3], "bonds_at_the_saddle": "O–C 1.69 Å", "log10_prefactor": 12.9}, {"step": "CO2* → CO2(g)", "times": "4", "rev-vdW-DF2": [0.5, 0.5, 10.9, 11.8, 12.4], "r²SCAN+rVV10": [0.74, 0.74, 8.3, 9.7, 10.6], "optB88-vdW": [0.45, 0.45, 11.4, 12.2, 12.8], "RPBE": [-0.37, 0.0, 13.0, 13.1, 13.1], "log10_prefactor": 16.2}, {"step": "2 H* → H2*, with no saddle by assumption", "times": "3/4", "values": "as above"}, {"step": "H2* → H2(g)", "times": "3/4", "values": "as above"}]}]}, "competing_reactions": {"fastest_steps_of_each_reactant_and_ligand": {"Ru(C6H6)(tmm)*": [{"step": "Ru(C6H6)(tmm)* → Ru(CH2C(CH)CH2)(C6H6)* + H*", "values": "as above"}, {"step": "Ru(C6H6)(tmm)* → Ru(cyclo[CCHCHCHCHCH])(tmm)* + H*", "rev-vdW-DF2": [-3.18, 0.7, 6.6, 7.6, 8.3], "r²SCAN+rVV10": [-3.56, 0.69, 6.6, 7.7, 8.4], "optB88-vdW": [-2.86, 0.78, 5.7, 6.9, 7.7], "RPBE": [-1.95, 0.75, 6.0, 7.2, 8.0], "bonds_at_the_saddle": "C–H 1.60 Å", "log10_prefactor": 13.7}, {"step": "Ru(C6H6)(tmm)* + O* → Ru(C6H6)* + CH2C(CH2)CH2O*", "note": "Its top isn't a converged saddle, but is held where a learned potential's was.", "rev-vdW-DF2": [-1.55, 5.1, 6.3, 7.1], "r²SCAN+rVV10": [-1.64, 0.79, 4.2, 5.6, 6.6], "optB88-vdW": [-1.51, 0.65, 5.7, 6.8, 7.6], "RPBE": [-1.25, 0.41, 8.3, 8.9, 9.4], "log10_prefactor": 12.5}, {"step": "Ru(C6H6)(tmm)* → Ru(C6H6)(tmm)(g)", "rev-vdW-DF2": [1.74, 1.74, -1.8, 1.4, 3.5], "r²SCAN+rVV10": [2.09, 2.09, -5.6, -1.8, 0.9], "optB88-vdW": [1.64, 1.64, -0.8, 2.2, 4.3], "RPBE": [-0.19, 0.0, 13.0, 13.1, 13.1], "log10_prefactor": 16.6}], "O2*": [{"step": "O2* → 2 O*", "note": "Its lowest proposed path had no saddle. Any further barrier is the height of a pose on that path over the lowest one.", "rev-vdW-DF2": [-5.12, 0.0, 13.0, 13.1, 13.1], "r²SCAN+rVV10": [-5.59, 0.0, 13.0, 13.1, 13.1], "optB88-vdW": [-5.11, 0.0, 13.0, 13.1, 13.1], "RPBE": [-4.73, 0.0, 13.0, 13.1, 13.1], "log10_prefactor": 13.1}, {"step": "O2* → O2(g)", "rev-vdW-DF2": [1.0, 1.0, 5.8, 7.5, 8.7], "r²SCAN+rVV10": [0.82, 0.82, 7.7, 9.1, 10.1], "optB88-vdW": [1.02, 1.02, 5.5, 7.3, 8.5], "RPBE": [0.36, 0.36, 12.6, 13.1, 13.1], "log10_prefactor": 16.3}], "CH3OH*": [{"step": "CH3OH* → CH3OH(g)", "rev-vdW-DF2": [0.76, 0.76, 8.6, 9.8, 10.7], "r²SCAN+rVV10": [0.92, 0.92, 6.9, 8.5, 9.5], "optB88-vdW": [0.78, 0.78, 8.4, 9.6, 10.5], "RPBE": [0.12, 0.12, 13.0, 13.1, 13.1], "log10_prefactor": 16.5}, {"step": "CH3OH* → CH3O* + H*", "rev-vdW-DF2": [-0.69, 0.74, 7.1, 8.1, 8.8], "r²SCAN+rVV10": [-0.77, 0.8, 6.4, 7.5, 8.3], "optB88-vdW": [-0.65, 0.78, 6.6, 7.7, 8.5], "RPBE": [-0.46, 0.84, 6.0, 7.2, 8.0], "bonds_at_the_saddle": "O–H 1.43 Å", "log10_prefactor": 14.6}, {"step": "CH3OH* → CH2OH* + H*", "rev-vdW-DF2": [-0.25, 0.66, 6.6, 7.5, 8.2], "r²SCAN+rVV10": [-0.35, 0.64, 6.7, 7.6, 8.3], "optB88-vdW": [-0.1, 0.77, 5.3, 6.5, 7.3], "RPBE": [0.07, 0.88, 4.2, 5.5, 6.5], "bonds_at_the_saddle": "C–H 1.50 Å", "log10_prefactor": 13.3}], "tmm*": [{"step": "tmm* → CH2C(CH)CH2* + H*", "rev-vdW-DF2": [0.2, 0.77, 6.4, 7.6, 8.4], "r²SCAN+rVV10": [0.14, 0.75, 6.6, 7.7, 8.5], "optB88-vdW": [0.34, 0.91, 5.0, 6.4, 7.4], "RPBE": [0.33, 0.88, 5.2, 6.6, 7.6], "bonds_at_the_saddle": "C–H 1.60 Å", "log10_prefactor": 14.4}, {"step": "tmm* + O* → CH2C(CH)CH2* + OH*", "rev-vdW-DF2": [0.93, 1.88, -5.0, -1.8, 0.5], "r²SCAN+rVV10": [0.95, 1.96, -5.8, -2.5, -0.1], "optB88-vdW": [1.04, 2.02, -6.5, -3.0, -0.6], "RPBE": [0.99, 1.97, -6.0, -2.6, -0.2], "bonds_at_the_saddle": "C–H 1.50 Å, H–O 1.24 Å", "log10_prefactor": 14.8}], "C6H6*": [{"step": "C6H6* → cyclo[CCHCHCHCHCH]* + H*", "rev-vdW-DF2": [0.28, 0.84, 5.3, 6.6, 7.6], "r²SCAN+rVV10": [0.26, 0.86, 5.0, 6.4, 7.4], "optB88-vdW": [0.35, 0.9, 4.6, 6.1, 7.1], "RPBE": [0.34, 0.89, 4.7, 6.2, 7.2], "bonds_at_the_saddle": "C–H 1.66 Å", "log10_prefactor": 14.0}, {"step": "C6H6* + O* → cyclo[CCHCHCHCHCH]* + OH*", "rev-vdW-DF2": [1.02, 1.84, -5.4, -2.2, 0.1], "r²SCAN+rVV10": [1.07, 1.99, -7.0, -3.5, -1.0], "optB88-vdW": [1.05, 1.88, -5.8, -2.5, -0.2], "RPBE": [1.01, 1.84, -5.4, -2.2, 0.1], "bonds_at_the_saddle": "C–H 1.52 Å, H–O 1.19 Å", "log10_prefactor": 14.0}, {"step": "C6H6* → C6H6(g)", "values": "as above"}]}, "the_precursor_alone": {"about": "One dose and purge of the precursor on the clean face at 400 °C, in rev-vdW-DF2's simulation.", "gases_given_off_less_taken_up_per_nm2": {"H2(g)": 7.4, "Ru(C6H6)(tmm)(g)": -2.1, "C6H6(g)": 0.92}, "left_on_each_nm2": {"CCHC*": 5.3}, "one_of_its_routes": "Ru(C6H6)(tmm)(g) → Ru(s) + C6H6(g) + 4/3 CCHC* + 7/3 H2(g)", "steps": [{"step": "Ru(C6H6)(tmm)(g) → Ru(C6H6)(tmm)*", "values": "as above"}, {"step": "Ru(C6H6)(tmm)* → Ru(CH2C(CH)CH2)(C6H6)* + H*", "values": "as above"}, {"step": "Ru(CH2C(CH)CH2)(C6H6)* → Ru(C6H6)* + CH2C(CH)CH2*", "values": "as above"}, {"step": "Ru(C6H6)* → Ru* + C6H6*", "values": "as above"}, {"step": "C6H6* → C6H6(g)", "values": "as above"}, {"step": "CH2C(CH)CH2* → CH2C(C)CH2* + H*", "values": "as above"}, {"step": "CH2C(C)CH2* → CH2C(C)CH* + H*", "values": "as above"}, {"step": "CH2C(C)CH* → CH2CC* + CH*", "times": "1/3", "rev-vdW-DF2": [-0.5, 0.8, 5.6, 7.0, 8.0], "r²SCAN+rVV10": [-0.6, 0.85, 5.0, 6.5, 7.6], "optB88-vdW": [-0.48, 0.77, 5.9, 7.2, 8.2], "RPBE": [-0.49, 0.66, 7.0, 8.2, 9.0], "bonds_at_the_saddle": "C–C 1.87 Å", "log10_prefactor": 14.0}, {"step": "CH2C(C)CH* → CH2C(C)C* + H*", "times": "2/3", "values": "as above"}, {"step": "CH2C(C)C* → CH2CC* + C*", "times": "2/3", "values": "as above"}, {"step": "CH2CC* → CH2C* + C*", "rev-vdW-DF2": [-0.57, 1.02, 2.2, 4.1, 5.4], "r²SCAN+rVV10": [-0.69, 1.01, 2.3, 4.1, 5.4], "optB88-vdW": [-0.57, 1.03, 2.1, 4.0, 5.3], "RPBE": [-0.53, 1.03, 2.1, 4.0, 5.3], "bonds_at_the_saddle": "C–C 2.02 Å", "log10_prefactor": 13.1}, {"step": "CH2C* → CHC* + H*", "rev-vdW-DF2": [-0.1, 0.81, 6.2, 7.5, 8.4], "r²SCAN+rVV10": [-0.18, 0.77, 6.6, 7.8, 8.7], "optB88-vdW": [0.03, 0.94, 4.8, 6.3, 7.4], "RPBE": [0.05, 0.93, 4.9, 6.4, 7.4], "bonds_at_the_saddle": "C–H 1.48 Å", "log10_prefactor": 14.6}, {"step": "CH* + C* → CHC*", "times": "1/3", "rev-vdW-DF2": [0.3, 1.35, -1.4, 1.1, 2.9], "r²SCAN+rVV10": [0.41, 1.48, -2.8, 0.0, 1.9], "optB88-vdW": [0.32, 1.36, -1.5, 1.1, 2.8], "RPBE": [0.26, 1.31, -0.9, 1.5, 3.2], "bonds_at_the_saddle": "C–C 2.12 Å", "log10_prefactor": 13.0}, {"step": "CHC* + C* → CCHC*", "times": "4/3", "values": "as above"}, {"step": "2 H* → H2*, with no saddle by assumption", "times": "7/3", "values": "as above"}, {"step": "H2* → H2(g)", "times": "7/3", "values": "as above"}, {"step": "Ru* → Ru(s)", "values": "as above"}]}, "by_thermodynamics": {"about": "Each reactant's most favourable overall reaction by itself or with the film, whatever its rate, among the calculated solids and this network's gases, by rev-vdW-DF2's free energy at 300 °C.", "Ru(C6H6)(tmm)": {"reaction": "Ru(C6H6)(tmm)(g) → Ru(s) + 7 C(s) + 3 CH4(g)", "electronic energy, and free energy at 200, 300 and 400 °C with each gas at 1 bar, in eV": {"rev-vdW-DF2": [-5.36, -6.56, -6.78, -6.99], "r²SCAN+rVV10": [-5.51, -6.7, -6.93, -7.14], "optB88-vdW": [-5.46, -6.66, -6.89, -7.1], "RPBE": [-4.43, -5.63, -5.85, -6.06]}, "agreement": "The functionals agree on the sign at 300 °C, where they differ by up to 1.08 eV, or 16% of its mean size."}, "O2": {"reaction": "Ru(s) + O2(g) → RuO2(s)", "electronic energy, and free energy at 200, 300 and 400 °C with each gas at 1 bar, in eV": {"rev-vdW-DF2": [-3.52, -2.56, -2.37, -2.18], "r²SCAN+rVV10": [-3.73, -2.77, -2.58, -2.4], "optB88-vdW": [-3.79, -2.83, -2.64, -2.45], "RPBE": [-2.5, -1.54, -1.35, -1.16]}, "agreement": "The functionals agree on the sign at 300 °C, where they differ by up to 1.29 eV, or 58% of its mean size."}, "CH3OH": {"reaction": "CH3OH(g) → 1/4 CO2(g) + 3/4 CH4(g) + 1/2 H2O(g)", "electronic energy, and free energy at 200, 300 and 400 °C with each gas at 1 bar, in eV": {"rev-vdW-DF2": [-0.68, -0.99, -1.04, -1.09], "r²SCAN+rVV10": [-0.7, -1.01, -1.06, -1.11], "optB88-vdW": [-0.68, -0.99, -1.04, -1.1], "RPBE": [-0.78, -1.09, -1.15, -1.2]}, "agreement": "The functionals agree on the sign at 300 °C, where they differ by up to 0.11 eV, or 10% of its mean size."}}, "decomposition_in_the_gas": {"method": "Single points in Gaussian bases in our DFT code, on PBE0-D3(BJ) structures, for the single steps that a search with the learned potential OrbMol-v2 found likeliest. Saddles have transition-state theory's rates, and bonds that break without one a ceiling, from rejoining at every collision. The rates are for 10 Pa of the vapour in 100 Pa of N2, and are forward ones alone, so less is lost where the products rejoin. Surfaces, chains and routes of several steps aren't counted, and can be far faster. Against 5 measured rates of silanes' and aluminium alkyls' eliminations at high pressure, the rates were off by a mean factor of 18.1 in ωB97M-V, 19.8 in PBE0-D3(BJ) and 86.0 in r²SCAN-D4. As free-energy barriers, in ωB97M-V, 8 differences between them of over 0.2 eV (0.68 on average) were 29% off, and 100% had the right sign. So ωB97M-V missed our pass mark (tenfold, with differences under 50% off and 85% right in sign). No transition metal's rate was checked, nor the slowing at low pressure. These rates aren't in the simulation.", "Ru(C6H6)(tmm)": {"fastest_at_400_°C": "Ru(C6H6)(tmm) → Ru(tmm) + C6H6", "doubts": ["Some of these results are doubtful; see the notes after them."], "log10 of a ceiling on the calculated channels' forward rate per second at 200, 300 and 400 °C": {"ωB97M-V": [-11.8, -6.5, -2.8], "PBE0-D3(BJ)": [-12.4, -7.0, -3.2], "r²SCAN-D4": [-13.9, -8.2, -4.2], "ωB97M(2)": [-18.7, -12.2, -7.6], "CCSD(T)": [-16.1, -10.0, -5.8]}, "notes_on_the_results": {"doubts": ["ωB97M-V's energy of Ru(C6H6)(tmm) → Ru(tmm) + C6H6 is 39 kJ/mol below CCSD(T)'s 324 (both electronic), so the main value is unsure.", "The energy of Ru(C6H6)(tmm) → Ru(tmm) + C6H6 by ωB97M(2) lies 44 kJ/mol outside the other functionals' 285 to 304 (all electronic). Either side may be wrong."]}}, "O2": {"fastest_at_400_°C": "O2 → 2 O", "log10 of a ceiling on the calculated channels' forward rate per second at 200, 300 and 400 °C": {"ωB97M-V": [-48.3, -38.7, -32.0], "PBE0-D3(BJ)": [-49.1, -39.4, -32.5], "r²SCAN-D4": [-51.4, -41.2, -34.1], "ωB97M(2)": [-47.9, -38.4, -31.7], "CCSD(T)": [-45.8, -36.6, -30.2]}}, "CH3OH": {"fastest_at_400_°C": "CH3OH → CH3 + OH", "log10 of a ceiling on the calculated channels' forward rate per second at 200, 300 and 400 °C": {"ωB97M-V": [-27.2, -20.1, -15.0], "PBE0-D3(BJ)": [-26.3, -19.3, -14.4], "r²SCAN-D4": [-24.5, -17.9, -13.2], "ωB97M(2)": [-27.5, -20.3, -15.2], "CCSD(T)": [-26.8, -19.7, -14.8]}}}}, "simulated_growth": {"about": "Simulated every 25 °C. Growth is the metal's atoms a nm² in the last cycle, and counts from 0.15. It's unlimited, as in chemical vapour deposition, if it's over 30 or if a dose of the precursor by itself still deposits over a quarter as much after 200 to 1,900 s of it, on the shared steps, which lack any traps or routes that this cycle's add. That deposit may then still be changing, by tenfold or more. What one reactant deposits otherwise is named at about that share, and etching is a net loss of the metal. Such rates assume an endless supply of gas. Self-limited growth needn't be saturated, since the cycle may clear the residues that stop a reactant by itself. A window is where growth is self-limited, the metal's share of the deposit is within 9 at.% of the film's, the precursor doesn't go on depositing with its residues, and no foreign solid is named. One is named only if it's favoured at the end of every dose (in unlimited growth, of the precursor's), among the elements and the incomplete set of compounds, nearly all binary, that were calculated. The face also has to hold over one atom a nm² of each of its foreign elements, even if only in whole ligands, so a solid may be favoured within a window too. Of several, the one that gains most for each of its atoms is named, though another may be more stable. All four functionals put every checked deposition from a halide, a carbonyl or RuO4 too far uphill, by about half of its enthalpy's mean size, so a lack of growth, or etching, may be false even where they agree.", "doubt": "The precursor's carbon has no sink in the model's main runs, so any that stays shuts the face, and limits the growth by assumption. A lack of deposition by the precursor alone, or a window's upper end, is therefore no sign that it's stable. In the other limit, if its carbon can also become graphite with no barrier, which may be too easy, the precursor alone first goes on depositing at 275 °C in rev-vdW-DF2. Only bare C atoms and chains become graphite, so any other fragments can jam the face, and delay that by over 100 K. RuO2 leaves as fast as its vapour pressure in the model allows at 500 °C in RPBE. That rate is an upper bound, and the pressure can be several powers of ten off, so any etching, onset or end of growth there is unsure. Up to 400 °C the film is etched as RuO4 in only some functionals (325 to 400 °C in RPBE), so that may be their error. Whether rev-vdW-DF2 has a window rests on which adsorbates are assumed to crowd each other.", "rev-vdW-DF2": {"outcomes": {"50 °C": "no growth of Ru, with solid C favoured", "75 to 100 °C": "no growth of Ru", "125 to 650 °C": "self-limited growth"}, "°C": [100, 150, 200, 250, 300, 350, 400], "Ru in a cycle": [0.14, 0.34, 2.2, 4.1, 3.7, 2.4, 1.9], "Ru from the precursor alone, with no sink for its carbon": [0, 0, 0, 0, 0, 0, 0], "Ru from the precursor alone, if its residues can form solids, and its carbon graphite, with no barrier": [0, 0, 0.0085, 0, 5.3, 26, 970], "still_changing_in_the_last_cycle": "75 to 100 °C", "earlier_cycles_that_did_grow_where_the_last_doesn't,_if_ten_or_more": {"75 °C": 15, "100 °C": 95}, "C left in broken ligands by its first dose": [14, 14, 14, 15, 15, 16, 16], "at_100_°C_where_the_cycles_give_no_growth": {"left_on_each_nm2": {"O*": 12, "H*": 3.7, "CHCCHCC*": 1.6, "CO*": 0.91}, "most_limiting_step": "None was confirmed. Making CO* + O* → CO2* ten times faster both ways raises the growth a few cycles later from 0.11 to 0.38, the most of 40 tried that pile up no residue, but that gain fades. Over the last 20 of 200 more cycles the mean growth is 6.7e-08 with that haste, and 1.4e-06 without. No other step was followed so long."}}, "r²SCAN+rVV10": {"outcomes": {"50 to 125 °C": "no growth of Ru, with solid RuO2 favoured", "150 °C": "no growth of Ru", "175 to 650 °C": "self-limited growth"}, "°C": [100, 150, 200, 250, 300, 350, 400], "Ru in a cycle": [0, 0.13, 0.78, 2.6, 3.8, 3.4, 2.3], "Ru from the precursor alone, with no sink for its carbon": [0, 0, 0, 0, 0, 0, 0], "Ru from the precursor alone, if its residues can form solids, and its carbon graphite, with no barrier": [0, 0, 0, 2.9, 4.7, 5.8, 29], "C left in broken ligands by its first dose": [13, 12, 12, 14, 15, 15, 16], "at_150_°C_where_the_cycles_give_no_growth": {"left_on_each_nm2": {"O*": 12, "CO*": 11, "H*": 3.9}, "most_limiting_step": "CO* → CO(g), in the dose and purge of Ru(C6H6)(tmm). Its barrier on the bare face is 2.22 eV. Made ten times faster both ways, it raises the growth a few cycles later from 0.13 to 0.28, the most of 50 tried that pile up no residue. Over the last 20 of 200 more cycles the mean growth is 0.28 with that haste, and 0.13 without."}}, "optB88-vdW": {"outcomes": {"50 to 75 °C": "no growth of Ru, with solid RuO2 favoured", "100 to 650 °C": "self-limited growth"}, "°C": [100, 150, 200, 250, 300, 350, 400], "Ru in a cycle": [0.42, 1.6, 3.3, 4.1, 3.4, 2.3, 2.1], "Ru from the precursor alone, with no sink for its carbon": [0, 0, 0, 0, 0, 0, 0], "Ru from the precursor alone, if its residues can form solids, and its carbon graphite, with no barrier": [0, 0, 0, 0, 5.0, 80, 2200], "still_changing_in_the_last_cycle": "100 °C", "C left in broken ligands by its first dose": [15, 14, 15, 15, 15, 16, 16], "at_75_°C_where_the_cycles_give_no_growth": {"left_on_each_nm2": {"O*": 13, "H*": 3.2, "CHCC*": 3.0, "CH3CC*": 0.83}, "most_limiting_step": "None was confirmed. Making CHCC* → C2* + CH* ten times faster both ways raises the growth a few cycles later from 0.09 to 1, the most of 31 tried that pile up no residue, but that gain fades. Over the last 20 of 200 more cycles the mean growth is 0.081 with that haste, and 0.071 without. No other step was followed so long."}}, "RPBE": {"outcomes": {"50 to 300 °C": "no growth of Ru, with solid RuO2 favoured", "325 to 650 °C": "etching"}, "°C": [100, 150, 200, 250, 300, 350, 400], "Ru in a cycle": [0, 0, 0, 0, -0.023, -1.0, -1.1], "Ru from the precursor alone, with no sink for its carbon": [0, 0, 0, 0, 0, 0, 0], "Ru from the precursor alone, if its residues can form solids, and its carbon graphite, with no barrier": [0, 0, 0, 0, 0, 0, 0], "C left in broken ligands by its first dose": [0, 0, 0, 0, 0.012, 0.025, 0.049], "at_300_°C_where_the_cycles_give_no_growth": {"left_on_each_nm2": {"O*": 14}}}, "rev-vdW-DF2, if every adsorbate crowds every other": {"50 to 150 °C": "no growth of Ru, with solid RuO2 favoured", "175 to 350 °C": "no growth of Ru, with solid C favoured", "375 to 500 °C": "self-limited growth, with solid C favoured", "525 to 650 °C": "etching"}}, "one_simulated_cycle": {"about": "Cycle 3 of rev-vdW-DF2's simulation at 275 °C, on each nm². Only the largest amounts are given.", "doses": [{"dose": "Ru(C6H6)(tmm)", "gases_given_off_less_taken_up": {"H2(g)": 9.0, "CO(g)": 4.1, "Ru(C6H6)(tmm)(g)": -4.0, "C6H6(g)": 4.0}, "left_after_its_purge": {"O*": 3.9, "CCHC*": 2.6, "CHCCHCC*": 1.7}}, {"dose": "O2", "gases_given_off_less_taken_up": {"O2(g)": -23, "CO2(g)": 17, "H2(g)": 3.0, "H2O(g)": 0.075}, "left_after_its_purge": {"O*": 16}}, {"dose": "CH3OH", "gases_given_off_less_taken_up": {"H2(g)": 190, "CH3OH(g)": -93, "CO(g)": 76, "CO2(g)": 12, "H2O(g)": 0.026}, "left_after_its_purge": {"CO*": 4.1, "O*": 3.9, "C*": 0.46}}]}, "simulated_window_up_to_400_°C": {"rev-vdW-DF2": "125 to 400 °C", "r²SCAN+rVV10": "175 to 400 °C", "optB88-vdW": "100 to 400 °C", "RPBE": "none", "agreement": "The functionals disagree on whether there is one.", "rev-vdW-DF2, if every adsorbate crowds every other": "none", "what the precursor's own deposition leaves of each window if its carbon can also become graphite with no barrier": {"rev-vdW-DF2": "125 to 250 °C", "r²SCAN+rVV10": "175 to 225 and 275 °C", "optB88-vdW": "100 to 250 °C"}, "caveat": "Within rev-vdW-DF2's window, a long dose of the precursor by itself favours solid C. It might go on decomposing on that solid, which the model can't show, so a real window may end far lower.", "solids_within_a_cycle": "At 275 °C rev-vdW-DF2 favours solid C after Ru(C6H6)(tmm), by 0.62 eV an atom; and RuO2 after O2, by 0.70 eV an atom; and C after CH3OH, by 0.34 eV an atom. The model keeps such atoms on top, for another dose to remove, so a real film may be less pure, or that solid."}}